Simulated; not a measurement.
{"formula": "Ca2Te2O7", "space_group": "Cm", "property": "band gap under pressure", "method": {"name": "r²SCAN, from cells of slightly less and more volume with the shape and atoms relaxed, at 0 K", "program": "dft", "known_error": "In our tests of r²SCAN on nine mostly stiff crystals without moments, the gap's dE/d ln V was on average 1.0 eV from the measured one and its dE/dP 7 meV per GPa, though a soft crystal's error per GPa can be many times that."}, "notes": ["The slopes leave out spin–orbit coupling, which can change them.", "The remaining notes are on the crystal's structure and ground state.", "The gap in r²SCAN is typically 20 to 30% too narrow, by our tests."], "caution": "Some of these results are doubtful; see the notes after them.", "structure": {"cell": {"a": 7.392, "b": 8.437, "c": 5.11, "beta": 90.26}, "sites": [["Ca", "4b", 0, 0.2255, 0], ["Te", "2a", 0.2151, 0, 0.5255], ["Te", "2a", 0.7038, 0, 0.4677], ["O", "2a", 0.0991, 0, 0.2062], ["O", "2a", 0.4375, 0, 0.3232], ["O", "2a", 0.9701, 0, 0.6762], ["O", "4b", 0.2436, 0.3367, 0.2315], ["O", "4b", 0.2705, 0.1761, 0.7262]], "relaxed_in": "r²SCAN", "starting_structure": "a calculated one from the Alexandria database"}, "values": {"gap_slope_with_pressure_meV_per_GPa": null, "gap_slope_with_log_volume_eV": null, "least_direct_gap_slope_with_log_volume_eV": null, "hydrostatic_bulk_modulus_GPa": null}, "ground_state": {"method": "r²SCAN", "program": "dft", "energy_above_hull_meV_per_atom": 64, "band_gap_eV": 3.41, "band_gap_with_spin_orbit_eV": 3.41, "magnetic_order": "none"}, "notes_on_the_results": {"notes": ["Under pressure the stress doesn't follow the strain smoothly, as happens near a transition, so the numbers that follow may be far off, and don't count as results. With 2% less and more volume (steps of 0.02 in ln V), and the shape and atoms relaxed, the pressure changes by +0.73 and −0.35 GPa, which is a bulk modulus of 26.9 GPa. Each 1% of volume changes a by 0.07%, b by 0.67% and c by 0.26%, and the angles too. The r²SCAN gap changes by +24 meV when squeezed and by +13 meV when stretched. Those make no single slope. The squeezed side alone gives a dE/d ln V of −1.20 eV and the stretched side 0.66, and neither counts as a result. The least direct gap changes by −18 meV when squeezed and by +60 meV when stretched. Those make no single slope. The squeezed side alone gives a dE/d ln V of 0.88 eV and the stretched side 2.99, and neither counts as a result.", "In this method a strain lowers the structure's energy, so it is mechanically unstable, and these results are for it with its symmetry kept.", "The remaining notes are on the crystal's structure and ground state.", "The crystal's relaxation moved far from the starting structure."]}, "run_times": {"this_property": ["r²SCAN relaxation in a fixed cell, 9 runs (11 atoms, 250 k-points): from 19 s (5 steps) to 34 s (8 steps) on 16 vCPUs, summing to 4.0 min.", "r²SCAN single point with band energies, 3 runs (11 atoms, 54 k-points, bands at 70 k-points): 17 to 20 s each on 4 vCPUs (AMD EPYC), summing to 56 s.", "Together these used 67 vCPU-minutes."]}}